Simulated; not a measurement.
{"formula": "Y12MgNi6", "space_group": "Im-3", "property": "Bader charges", "method": {"name": "r²SCAN, with Bader's analysis of the density", "program": "our DFT code", "known_error": "In our tests on over 100 crystals, our DFT code's and VASP's mean charges of an element differed by 0.01 e in the median, and by about 0.3 e at most, in perchlorates, where our DFT code's match a calculation with all the electrons."}, "notes": ["A Bader charge is not an oxidation state: in a salt it's usually smaller, and in an alloy it also counts how the atoms share the space.", "Our own script averages the atoms' charges, and gives any maximum of the density on a bond between two like atoms of a non-metal or metalloid to those atoms.", "Electrons between the atoms, as in an electride, count as an atom's unless the density has a maximum there."], "caution": "Some of these results are doubtful; see the notes after them.", "values": {"mean_charges_e": {"Y": null, "Mg": -1.62, "Ni": -1.85}, "mean_basin_volumes_Å3": {"Y": 21.3, "Mg": 40.2, "Ni": 26.3}, "electrons_outside_the_atoms_per_formula_unit": null}, "structure": {"cell": {"a": 9.781}, "sites": [["Y", "24g", 0, 0.1881, 0.3058], ["Mg", "2a", 0, 0, 0], ["Ni", "12e", 0.1198, 0, 0.5]], "relaxed_in": "r²SCAN", "starting_structure": "a calculated one from the Alexandria database"}, "ground_state": {"method": "r²SCAN", "program": "our DFT code", "energy_above_hull_meV_per_atom": 6, "magnetic_order": "ferromagnetic", "kind_of_order_is_decided_in_this_method": false}, "notes_on_the_results": {"notes": ["The density has maxima away from the nuclei, whose 1.26 electrons per formula unit belong to no atom.", "Some are so faint that a small change of the density could remove them. Y has +1.16 e with them and about +1.06 without, so its charge is not settled.", "The basins leave out 3% of the cell, where the density is under 0.001 electrons per bohr³ or belongs to no atom.", "The remaining notes are on the crystal's structure and ground state.", "The magnetic order is undecided, since the lowest states are too close to rank with confidence. DFT often gives a metal weak moments that the real one lacks, so this one's may not be real."]}, "run_times": {"this_property": ["Our DFT code, r²SCAN single point with Bader charges (19 atoms, 6×6×6 k-mesh, spin-polarised): 39 s on 16 vCPUs (AMD EPYC)."]}}